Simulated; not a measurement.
{"formula": "BaSeS2", "space_group": "P-42_1m", "property": "electronic permittivity and Born charges", "method": {"name": "HSE06 perturbation theory, with the ions held, on the structure from r²SCAN+rVV10", "program": "dft", "known_error": "In our tests of HSE06 on 19 crystals without moments, the electronic permittivity was typically 2% from the measured one, and at worst 35% too low."}, "notes": ["The indices and the reflectance, at normal incidence, hold well below the gap and above the vibrations, and the polarisability is by Clausius and Mossotti's relation. A single permittivity is a mean over directions, and the single index and the reflectance follow from the mean electronic permittivity. The principal indices are listed lowest first, and the birefringence is their spread.", "Tensors have x along a and y in the plane of a and b, and a Born tensor is that of the atom at its site's listed position, with a row for each direction of the field.", "The structure's stability wasn't tested in HSE06.", "The remaining notes are on the crystal's structure and ground state.", "The gap in r²SCAN+rVV10 is typically 20 to 30% too narrow, by our tests."], "values": {"electronic_permittivity": 5.94, "refractive_index": 2.44, "principal_refractive_indices": [2.386, 2.461, 2.461], "birefringence": 0.076, "reflectance_below_the_gap": 0.175, "electronic_polarisability_Å3_per_formula_unit": 15.1, "electronic_permittivity_tensor": [[6.06, 0, 0], [0, 6.06, 0], [0, 0, 5.69]], "born_charges_e": [{"site": "Ba", "mean": 3.0, "tensor": [[3.08, 0.48, 0], [-0.48, 3.08, 0], [0, 0, 2.84]]}, {"site": "Se", "mean": 0.29, "tensor": [[-0.08, 1.05, 0], [1.05, -0.08, 0], [0, 0, 1.03]]}, {"site": "S", "mean": -1.65, "tensor": [[-1.5, 0.14, -0.15], [0.14, -1.5, -0.15], [-0.02, -0.02, -1.93]]}]}, "structure": {"cell": {"a": 7.051, "c": 4.088}, "sites": [["Ba", "2a", 0, 0, 0], ["Se", "2c", 0, 0.5, 0.1783], ["S", "4e", 0.1855, 0.6855, 0.4838]], "relaxed_in": "r²SCAN+rVV10", "starting_structure": "a calculated one from the Open Quantum Materials Database"}, "ground_state": {"method": "r²SCAN+rVV10", "program": "dft", "energy_above_hull_meV_per_atom": 0, "magnetic_order": "none"}, "run_times": {"this_property": ["HSE06 single point (8 atoms, 24 k-points): 12 s on 16 vCPUs (AMD EPYC).", "HSE06 DFPT permittivity and Born charges with their ground state (8 atoms, 24 k-points, further k-points of its own for the field's response): 46 s on 16 vCPUs (AMD EPYC).", "Together these used 15 vCPU-minutes."]}}